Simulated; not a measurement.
{"material": "Two layers of SnS₂, antiparallel, at −2% biaxial strain", "series": ["Two layers of SnS₂, antiparallel: the biaxial strain changes"], "method": "Plane-wave PAW DFT in VASP, with static nuclei and a dipole correction, for a free-standing stack. It's relaxed in r²SCAN+rVV10 at 380 eV and 12×12 k-points, and again in each of rev-vdW-DF2, optB86b-vdW and LDA, on that method's own lattice. The lattice is the lone layer's, with the stated strain (positive is tensile). HSE06-D3(BJ) gives single points on the r²SCAN+rVV10 structures, at 350 eV and 9×9 k-points. Levels are generalised Kohn–Sham ones, on the mesh and the lines of symmetry, or for HSE06 on its mesh and at the main method's edges and valleys. Spin–orbit coupling is left out unless it's named, and starts with spin were tried in r²SCAN+rVV10. Each layer's type of structure is assumed, and it may never have been made in that form. The whole upper layer is shifted along the cell's long diagonal, and at each shift only its mean place in the plane is held. Each stacking keeps its symmetry, which in the hollows is threefold. Barriers and stresses are read from a Fourier series through those energies and slopes. Real bilayers switch by moving their walls, so the barrier gives no coercive field. The FFT grids are set by hand, so that compared runs share them, and VASP warns wherever one is under its accurate size.", "definitions": "In the eclipsed stacking the facing anions lie over each other, and the hollow ones are a third and two thirds of the cell's long diagonal from it. A stacking's letters are its planes' sites from the bottom, with capitals for the anions and a space between layers. Two layers are parallel if the sites run the same way from the first plane of each to its second. The binding energy is against the layers alone on the same lattice, per area of one interface, and a spacing is between the facing planes of atoms. The potential's step is the electrostatic potential in the vacuum above less that below, and so is positive where the dipole points up. An electron's vacuum level is that much higher below than above. The polarisation is the dipole per area, which is ε₀ times the step. The moved electrons are those that cross the middle of a gap as the layers are put together.", "known_errors": ["Against measurements, r²SCAN+rVV10's mean absolute error, as a share of their mean, is 16% for the steps of BN's and four dichalcogenides' parallel stacks of 2 to 6 layers (chiefly Wang et al., arXiv:2108.07659, and Cao et al., arXiv:2407.20303; 14 values, mostly too low; 18% in changes between like cases, with 13 of 16 the right way; mark met); 2.8% for a BN bilayer's steps up to 1.7 GPa (arXiv:2609.30491; 5 values, mostly too high; 13% in changes between like cases, with 10 of 10 the right way; mark met); 6% for the splittings at K between the layers of WSe₂ (2 values; 36% in changes between like cases, with 1 of 1 the right way; mark met); 7% for bilayers' shear modes (10 values, mostly too low; 29% in changes between like cases, with 4 of 4 the right way; mark met); 6% for their breathing modes (7 values, mostly too low; 48% in changes between like cases, with 5 of 5 the right way; mark met); 51% for a shear wall's width in WS₂ (Weston et al., arXiv:1911.12664, who don't define it; 1 value, too high; mark missed); 0.3% for hexagonal layers' lattice constants, against their bulk crystals' (11 values, mostly too high; 2.2% in changes between like cases, with 53 of 53 the right way; mark met); 1.6% for the distances between layers' middles, against their bulk crystals' (13 values, mostly too high; 3.4% in changes between like cases, with 67 of 67 the right way; mark met). The marks are our own, and were set beforehand.", "Barriers and binding energies weren't checked against measurements. In an early sample of these bilayers, the bridge's energy differs from the RPA's by 6% (40 cases, and 30% at worst) in r²SCAN+rVV10, and by 77% (40 cases, mostly above, and 124% at worst) in HSE06-D3(BJ). Neither the RPA nor HSE06-D3(BJ) has its own spacings, on which that energy depends steeply.", "The LDA has no long-range dispersion. Its binding energies in an early sample of bilayers differ from r²SCAN+rVV10's by 34% (144 cases, mostly below, and 50% at worst).", "In an early sample, Quantum ESPRESSO differs from VASP by 7% (47 cases, mostly below, and at worst −9.9 against +1.9 mV) in the step, and 11% (56 cases, mostly below, and 18% at worst) in the bridge's energy. Each such percentage is the sum of the differences' sizes over the sum of the values'. A later case can differ by more than the sample's worst.", "A Janus layer's own step differs between the codes through Quantum ESPRESSO's potentials, which were made for PBE. In one MoSSe layer its step is 11% under VASP's with PseudoDojo's and 5% over with SG15's, while harder potentials move VASP's by under 2%.", "Band edges and gaps weren't checked against measurements. These methods' gaps, HSE06's included, are usually under a free layer's quasiparticle gap."], "layers_from_the_bottom": [{"layer": "SnS₂", "structure": "octahedral (T)", "r²SCAN+rVV10": {"own_lattice_constant_A": 3.655, "strain_percent": -2.0, "size_of_its_own_step_V": 0.0}}], "symmetry": "The two hollow stackings are each other's mirror images, with the same energy and opposite dipoles. So only the first is listed, and the bridge and the eclipsed stacking have no vertical dipole.", "lattice_constant_A": {"r²SCAN+rVV10": 3.582, "rev-vdW-DF2": 3.603, "optB86b-vdW": 3.596, "LDA": 3.547}, "binding_energy_in_the_lower_hollow_meV_per_A2": {"r²SCAN+rVV10": 15.77, "LDA": 10.48}, "stackings": {"first hollow": {"sites": "AbC AcB", "spacing_A": {"r²SCAN+rVV10": 3.103, "rev-vdW-DF2": 2.981, "optB86b-vdW": 2.994, "LDA": 2.832}, "potential's_step_mV": {"r²SCAN+rVV10": 2.1, "rev-vdW-DF2": 11.7, "optB86b-vdW": 10.4, "LDA": 13.8, "HSE06-D3(BJ)": 1.4}, "upward_force_left_on_the_upper_layer_eV_per_A_per_cell": {"HSE06-D3(BJ)": -0.083}, "electrons_moved_up_1e12_per_cm2": {"r²SCAN+rVV10": [-0.06]}, "rise_of_the_mean_potential_at_the_atoms_between_the_layers_mV": {"r²SCAN+rVV10": 2.7, "rev-vdW-DF2": 12.7, "rev-vdW-DF2 with spin–orbit coupling": 12.8, "optB86b-vdW": 11.2, "LDA": 15.7, "HSE06": 1.6}, "shear_mode_of_rigid_layers_per_cm": {"r²SCAN+rVV10": 17.8, "rev-vdW-DF2": 19.3, "optB86b-vdW": 19.0, "LDA": 21.3}, "breathing_mode_of_rigid_layers_per_cm": {"r²SCAN+rVV10": 31.8, "rev-vdW-DF2": 32.4, "optB86b-vdW": 32.2, "LDA": 33.4}, "gap_eV": {"r²SCAN+rVV10": 1.771, "rev-vdW-DF2": 1.283, "rev-vdW-DF2 with spin–orbit coupling": 1.284, "optB86b-vdW": 1.308, "LDA": 1.228, "HSE06": 2.278}, "valence_and_conduction_edges_against_the_vacuum_above_eV": {"r²SCAN+rVV10": [-6.913, -5.142], "rev-vdW-DF2": [-6.73, -5.447], "rev-vdW-DF2 with spin–orbit coupling": [-6.727, -5.443], "optB86b-vdW": [-6.687, -5.379], "LDA": [-6.634, -5.406], "HSE06": [-7.202, -4.924]}, "their_places": {"r²SCAN+rVV10": ["0.27 of the way from Γ to M, with 53% and 47% on the layers from the bottom", "M, with 41% and 59% on the layers from the bottom"], "rev-vdW-DF2 with spin–orbit coupling": ["0.27 of the way from Γ to M, with 57% and 43% on the layers from the bottom", "M, with 38% and 62% on the layers from the bottom"], "HSE06": ["0.27 of the way from Γ to M, with 52% and 48% on the layers from the bottom", "M, with 42% and 57% on the layers from the bottom"]}}, "bridge": {"sites": "midway between the hollows", "energy_over_the_first_hollow_meV_per_cell": {"r²SCAN+rVV10": 14.45, "LDA": 18.71, "HSE06-D3(BJ)": 21.47}, "spacing_A": {"r²SCAN+rVV10": 3.219, "LDA": 2.991}, "upward_force_left_on_the_upper_layer_eV_per_A_per_cell": {"HSE06-D3(BJ)": -0.08}}, "eclipsed": {"sites": "AbC CbA", "energy_over_the_first_hollow_meV_per_cell": {"r²SCAN+rVV10": 67.51, "optB86b-vdW": 74.51, "LDA": 69.61, "HSE06-D3(BJ)": 102.54}, "spacing_A": {"r²SCAN+rVV10": 3.757, "rev-vdW-DF2": 3.674, "optB86b-vdW": 3.673, "LDA": 3.642}, "upward_force_left_on_the_upper_layer_eV_per_A_per_cell": {"HSE06-D3(BJ)": -0.066}}}, "sliding_between_the_hollows": {"change_in_the_step_from_the_first_to_the_second_mV": {"r²SCAN+rVV10": -4.2, "rev-vdW-DF2": -23.4, "optB86b-vdW": -20.7, "LDA": -27.5, "HSE06-D3(BJ)": -2.9}, "half_the_change_in_polarisation_pC_per_m": {"r²SCAN+rVV10": 0.019, "rev-vdW-DF2": 0.104, "optB86b-vdW": 0.092, "LDA": 0.122, "HSE06-D3(BJ)": 0.013}, "methods_agree_on_that_change's_sign": "yes", "barrier_from_the_lower_hollow_meV_per_cell": {"r²SCAN+rVV10": 14.45, "LDA": 18.71}, "barrier_from_the_lower_hollow_meV_per_A2": {"r²SCAN+rVV10": 1.3, "LDA": 1.717}, "largest_shear_stress_out_of_the_lower_hollow_MPa": {"r²SCAN+rVV10": 316.0, "optB86b-vdW": 356.0, "LDA": 432.0}}, "lone_wall_between_opposite_domains": {"model": "These are worked out from each method's sliding curve and the layer's stiffness, by the continuum Frenkel–Kontorova model of two flat sheets that share the strain, and not from a cell with a wall in it. A shear wall runs along the slip, and a tensile one across it. The width is the slip over its steepest gradient.", "layer's_C11_and_C12_N_per_m": {"r²SCAN+rVV10": [94.8, 24.9], "rev-vdW-DF2": [84.2, 21.7], "optB86b-vdW": [85.3, 22.1], "LDA": [90.0, 24.1]}, "shear_wall's_energy_eV_per_nm": {"r²SCAN+rVV10": 0.737, "rev-vdW-DF2": 0.748, "optB86b-vdW": 0.745, "LDA": 0.825}, "shear_wall's_width_nm": {"r²SCAN+rVV10": 4.23, "rev-vdW-DF2": 3.77, "optB86b-vdW": 3.82, "LDA": 3.54}, "tensile_wall's_energy_eV_per_nm": {"r²SCAN+rVV10": 1.214, "rev-vdW-DF2": 1.228, "optB86b-vdW": 1.224, "LDA": 1.364}, "tensile_wall's_width_nm": {"r²SCAN+rVV10": 6.97, "rev-vdW-DF2": 6.19, "optB86b-vdW": 6.28, "LDA": 5.86}}, "r²SCAN+rVV10_along_the_long_diagonal": {"shift_from_the_eclipsed_stacking_A": [0.0, 1.034, 2.068, 2.585, 3.102], "energy_meV_per_cell": [67.51, 43.08, 0.0, 8.27, 14.45], "spacing_A": [3.757, 3.492, 3.103, 3.175, 3.219], "potential's_step_mV": [0.0, -0.2, 2.1, 0.9, 0.0]}, "r²SCAN+rVV10_structure_in_the_first_hollow": {"cell_A": [[3.1022, -1.791, 0.0], [3.1022, 1.791, 0.0], [0.0, 0.0, 24.0]], "fractional_positions": {"S": "0.0000 0.0000 0.3109; 0.6667 0.6667 0.4354; 0.0000 0.0000 0.5646; 0.3333 0.3333 0.6890", "Sn": "0.3333 0.3333 0.3731; 0.6667 0.6667 0.6269"}}, "run_times": ["r²SCAN+rVV10 relaxation in VASP, 8 runs (3 to 6 atoms): 62 to 248 s each on 8 vCPUs (AMD EPYC, Intel Xeon).", "r²SCAN+rVV10 relaxation in VASP, 4 runs (6 atoms): 232 to 402 s each on 16 vCPUs (AMD EPYC).", "r²SCAN+rVV10 single point and bands in VASP (6 atoms): 163 s on 16 vCPUs (AMD EPYC).", "r²SCAN+rVV10 single points in VASP (6 atoms): 1,090 s on 8 vCPUs (AMD EPYC).", "rev-vdW-DF2 relaxation in VASP, 10 runs (3 to 6 atoms): 25 to 210 s each on 8 vCPUs (AMD EPYC, Intel Xeon).", "rev-vdW-DF2 single point and bands in VASP (6 atoms): 104 s on 8 vCPUs (AMD EPYC).", "rev-vdW-DF2 single point and bands with spin–orbit coupling in VASP (6 atoms): 268 s on 16 vCPUs (AMD EPYC).", "rev-vdW-DF2 single points in VASP (6 atoms): 217 s on 8 vCPUs (AMD EPYC).", "optB86b-vdW relaxation in VASP, 10 runs (3 to 6 atoms): 21 to 215 s each on 8 vCPUs (AMD EPYC, Intel Xeon).", "optB86b-vdW single point and bands in VASP (6 atoms): 107 s on 8 vCPUs (AMD EPYC).", "optB86b-vdW single points in VASP (6 atoms): 347 s on 8 vCPUs (AMD EPYC).", "LDA relaxation in VASP, 10 runs (3 to 6 atoms): 16 to 214 s each on 8 vCPUs (AMD EPYC, Intel Xeon).", "LDA single point and bands in VASP (6 atoms): 103 s on 8 vCPUs (AMD EPYC).", "LDA single points in VASP (6 atoms): 162 s on 8 vCPUs (Intel Xeon).", "HSE06-D3(BJ) single point in VASP, 3 runs (6 atoms): 534 to 1,713 s each on 32 vCPUs (AMD EPYC).", "r²SCAN+rVV10 single points with spin in VASP (6 atoms): 314 s on 8 vCPUs (AMD EPYC).", "r²SCAN+rVV10 single points of the layers, together and alone, in VASP (6 atoms): 165 s on 8 vCPUs (AMD EPYC)."]}